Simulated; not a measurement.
{"film": "amorphous In–Zn oxide (In:Zn = 1:5)", "defect": "two H in an oxygen vacancy", "method": "Plane-wave PAW DFT in VASP 6.6.1, with the potentials In_d, Ga_d_GW, Zn, O and H, at 450 eV, in a periodic amorphous cell of about 72 metal atoms, made self-consistent at the one k-point (¼, ¼, ¼). Each run begins with a rough one in PBEsol, which in a charged cell gives a BRMIX warning, as it starts from neutral atoms. Every run is a single point at a structure that r²SCAN relaxed in our DFT code, in a cell that a learned potential had quenched. A defect's structure is a minimum from a search about one site. It needn't be the lowest there, nor its charge the stable one. The cell has one defect for about 100 O, and a uniform background cancels any charge. Its O are matched to the perfect film's by the least movement, which also names any vacant site, and a distance from the defect is from the nearest of that site and its H. r²SCAN and LAK are meta-GGAs, and HSE06 is a screened hybrid. A quadrupole coupling, as NMR sees it, is C_Q = eQV_zz/h, where V_zz is the largest principal value in size of the electric field gradient at the nucleus, with the atoms at rest and no spin. η is that tensor's asymmetry, from 0 to 1, and near 1 the sign of C_Q means little. Q is 2.85783 for ²H, −25.58 for ¹⁷O, 772 for ¹¹⁵In, 107 for ⁷¹Ga and 122 for ⁶⁷Zn, in mb (Pyykkö, Mol. Phys. 116, 1328, 2018), the last good to 8%. The cores are frozen, so their polarisation is left out. The atoms described are any H, any hydroxyl's O, the nearest metal to any H on metal and, where electrons are trapped, the nearby metal or pair of metals whose spheres gain most s electrons in r²SCAN. Beside an H, those must also match the metals that hold the electrons in our DFT code. If that leaves no O or no metal, the most changed one is added, which is that within 4 Å whose 1s level the defect moves most, up or down. In, Ga and Zn count as bonded to O within 2.65, 2.35 and 2.5 Å, and to H within 2.45, 2.2 and 2.25, and H to O within 1.3.", "film's_making": "The film is modelled by 6 cubic, periodic and stoichiometric cells of 150 atoms, with no surface and no hydrogen of their own. A learned potential cooled each from a melt, at 30 K/ps from 1,900 to 700 K, at no pressure. Most compositions were cooled more slowly, but those like this one then tend to crystallise. 2 more of this film's cells were dropped for beginning to crystallise. r²SCAN relaxed the cells to zero pressure, though a cube keeps a shear stress of about 1 GPa, and aged them: it put a vacancy (neutral, and +2) or a proton at each O, or a hydride beside each metal atom, relaxed, undid that and relaxed again, and kept any form that was over 0.04 eV lower with no O–O or metal–metal bond. A wider search can still find lower ones. A sputtered or ALD film isn't made so, and its structure may differ.", "known_errors": "Against PySCF's r²SCAN with all electrons in 11 small molecules, the gradients at In, Ga and Zn were on average 10 to 12% too small with the usual potentials, and 2 to 4% with semicore ones, which free the next s and p shells. With either they were about 4% too small at O, and 3% too large at H. In four cells of amorphous InGaZnO₄, semicore potentials raised In's by 10%, Ga's by 9% and Zn's by 4%. No value here is corrected for that. In five defects' cells with the usual potentials, a cutoff of 600 eV or four k-points moved an element's in r²SCAN by under 1% on average. No larger cell was tried, and no second code has repeated a film.", "lab_check": "Against seven measured couplings of Zn, Ga and O in crystalline oxides and hydroxides, r²SCAN's median miss was 20%, which misses our bar of 15%, LAK's 20% and HSE06's 18%. r²SCAN's were 20 to 26% too small at three Ga, 43% at the one Zn, and up to 17% too large at three O. With semicore potentials, which we tried afterwards, its median miss was 18%. We found none at In or H, or in a film.", "series": "Quadrupole couplings: pairs of H in oxygen vacancies in amorphous In–Zn oxide (In:Zn = 1:5)", "cell": {"name": "cell 2, site 143", "atoms_with_no_defect": "In12 Zn60 O78", "side_Å": 12.24, "film's_density_g/cm³": 5.92}, "charge": "0", "hydrogen_is": "two H on metals", "metals_about_the_vacant_site_in_the_perfect_film": "InZn3", "atoms_within_4_Å_of_the_defect_or_described_below,_by_their_numbers_in_this_cell,_xyz_in_Å": "the vacant site: 0.74 0.37 -0.47; H 149: 0.00 0.00 0.00; H 150: 1.76 0.19 -1.16; Zn 68: 2.55 1.15 -2.13; Zn 14: 0.05 -1.38 -1.01; Zn 50: 3.13 -0.73 -0.49; In 6: -1.20 1.50 0.25; Zn 29: 1.09 0.38 1.60; O 116: 1.79 -2.22 -0.69; O 78: -0.49 2.31 -1.66; O 120: -2.46 -0.02 1.03; O 106: 0.10 -0.90 2.53; O 148: 4.46 0.56 -1.22; O 123: 0.11 2.08 1.80; O 107: 2.95 0.44 1.33; O 93: 1.98 0.64 -3.96; O 146: -1.48 -2.46 -0.26; Zn 44: -0.49 -2.50 1.45; O 147: -0.43 -1.03 -2.80; O 82: 2.91 2.97 -1.76; Zn 37: -1.03 0.87 -2.93; Zn 16: 1.08 -1.07 -4.11; Zn 23: 0.99 3.58 -1.90; In 5: -3.26 -1.27 -0.68; Zn 35: -1.86 -0.70 2.96; O 133: -2.85 0.26 -2.13; O 111: 4.23 -2.13 0.52; O 124: 4.54 -1.25 -3.46; Zn 61: 1.65 -3.60 -2.07; Zn 12: 3.80 0.26 -4.52; O 122: -2.81 2.78 -0.17", "nuclei": [{"nucleus": "²H of atom 149", "is": "an H on metal", "neighbours_(and_how_many_O_each_metal_has)": "Zn at 1.71 Å (3 O), In at 1.94 Å (4 O), Zn at 1.98 Å (3 O); nearest O at 2.66 and 2.69 Å; H at 2.12 Å", "C_Q_MHz": {"r²SCAN": 0.052, "LAK": 0.054, "HSE06": 0.054}, "η": {"r²SCAN": 0.67, "LAK": 0.68, "HSE06": 0.69}}, {"nucleus": "²H of atom 150", "is": "an H on metal", "neighbours_(and_how_many_O_each_metal_has)": "Zn at 1.58 Å (3 O), Zn at 1.78 Å (4 O); nearest O at 2.45 and 2.73 Å; H at 2.12 Å", "C_Q_MHz": {"r²SCAN": 0.056, "LAK": 0.058, "HSE06": 0.056}, "η": {"r²SCAN": 0.69, "LAK": 0.69, "HSE06": 0.73}}, {"nucleus": "¹⁷O of atom 124", "is": "the most changed O within 4 Å", "neighbours_(and_how_many_O_each_metal_has)": "Zn at 1.99 Å (4 O), In at 2.05 Å (5 O), In at 2.12 Å (5 O)", "from_the_defect_Å": 3.88, "in_the_perfect_film": "Zn at 2.05 Å (4 O), In at 2.09 Å (5 O), Zn at 2.09 Å (4 O), In at 2.26 Å (5 O)", "moved_from_there_Å": 0.45, "in_the_perfect_film_in_r²SCAN": {"C_Q_MHz": 2.98, "η": 0.84}, "C_Q_MHz": {"r²SCAN": -4.53, "LAK": -4.21, "HSE06": -4.83}, "η": {"r²SCAN": 0.96, "LAK": 0.94, "HSE06": 0.95}}, {"nucleus": "⁶⁷Zn of atom 14", "is": "the nearest metal to an H on metal", "neighbours": "O at 1.89, 1.95 and 2.01 Å; H at 1.71 Å; nearest metal Zn at 2.75 Å", "from_the_defect_Å": 1.71, "in_the_perfect_film": "O at 1.91, 1.96, 1.97 and 2.01 Å; nearest metal Zn at 2.76 Å", "moved_from_there_Å": 0.14, "in_the_perfect_film_in_r²SCAN": {"C_Q_MHz": 15.3, "η": 0.81}, "C_Q_MHz": {"r²SCAN": 15.5, "LAK": 15.5, "HSE06": -15.9}, "η": {"r²SCAN": 0.98, "LAK": 0.98, "HSE06": 1.0}}, {"nucleus": "⁶⁷Zn of atom 68", "is": "the nearest metal to an H on metal", "neighbours": "O at 1.89, 1.98 and 2.20 Å; H at 1.58 Å; nearest metal Zn at 2.56 Å", "from_the_defect_Å": 1.58, "in_the_perfect_film": "O at 1.92, 1.98, 2.06 and 2.23 Å; nearest metal Zn at 2.76 Å", "moved_from_there_Å": 0.62, "in_the_perfect_film_in_r²SCAN": {"C_Q_MHz": 22.5, "η": 0.86}, "C_Q_MHz": {"r²SCAN": 34.6, "LAK": 35.2, "HSE06": 35.4}, "η": {"r²SCAN": 0.63, "LAK": 0.62, "HSE06": 0.65}}], "other_atoms_within_4_Å": {"columns": "the atom (and its neighbours), its distance from the defect in Å, C_Q in MHz in the perfect film in r²SCAN, the same here in r²SCAN, LAK and HSE06, and η here in r²SCAN", "rows": ["Zn 50 (4 O and 1 H, was 4 O) 1.78 25.1 29.0 29.8 29.5 0.27", "In 6 (4 O and 1 H, was 5 O) 1.94 169 174 173 182 0.77", "Zn 29 (3 O and 1 H, was 4 O) 1.98 -20.2 40.3 40.7 40.8 0.50", "O 116 (Zn4) 2.45 1.58 2.20 2.02 2.29 0.51", "O 78 (InZn3) 2.59 -2.50 -2.51 -2.38 -2.62 0.97", "O 120 (In3Zn) 2.66 3.30 2.91 2.76 3.05 0.47", "O 106 (Zn4) 2.68 2.21 2.09 2.03 2.13 0.76", "O 148 (InZn3) 2.73 -2.96 2.22 2.09 2.35 0.33", "O 123 (InZn3) 2.75 3.17 2.98 2.75 3.20 0.48", "O 107 (InZn3) 2.78 3.83 3.18 3.04 3.25 0.55", "O 93 (Zn4) 2.85 -1.67 1.65 1.62 1.67 0.67", "O 146 (InZn3) 2.88 -3.65 -3.49 -3.44 -3.61 0.81", "Zn 44 (4 O) 2.93 14.9 16.5 16.9 16.9 0.83", "O 147 (Zn4) 2.96 2.02 2.28 2.22 2.33 0.56", "O 82 (Zn4) 3.07 -2.60 3.45 3.21 3.59 0.47", "Zn 37 (4 O) 3.07 21.2 20.3 20.8 20.6 0.40", "Zn 16 (4 O) 3.28 -17.5 -15.5 -15.8 -16.5 0.76", "Zn 23 (4 O) 3.53 14.3 13.2 13.6 13.5 0.55", "In 5 (6 O, was 5 O) 3.56 237 224 220 234 0.64", "Zn 35 (5 O) 3.56 17.7 19.1 19.4 19.3 0.46", "O 133 (InZn3) 3.57 -2.55 -2.80 -2.70 -2.97 0.40", "O 111 (InZn3) 3.79 -2.87 -2.44 -2.39 -2.46 0.49", "Zn 61 (4 O) 3.90 19.2 18.7 19.0 19.2 0.83", "Zn 12 (4 O) 3.93 19.3 14.6 14.8 14.7 0.90", "O 122 (InZn3) 3.96 1.63 1.64 1.49 1.75 0.53"]}, "run_times": ["r²SCAN ground state, with core levels and field gradients, in VASP, 2 runs (150 to 151 atoms): 463 to 532 s each on 16 vCPUs (AMD EPYC, Intel Xeon).", "LAK ground state, with core levels and field gradients, in VASP (151 atoms): 610 s on 16 vCPUs (AMD EPYC).", "HSE06 ground state, with core levels and field gradients, in VASP (151 atoms): 1,599 s on 16 vCPUs (Intel Xeon)."]}